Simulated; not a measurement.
{"formula": "Cu2Al2Se3S", "space_group": "C2", "property": "doping limits", "method": {"name": "r²SCAN supercells of the charged native defects, at one k-point, corrected for their size, and set against HSE06's band edges", "program": "VASP 6.6.1, with our DFT code for the band edges and the permittivity, and pydefect 0.10.1 for the correction", "known_error": "Where two crystals' limits differed by 0.75 eV or more, the one with the lower value had reached the higher measured carrier density in 26 of 26 p-type pairs, mostly against three oxides, and 36 of 47 n-type ones, and in wide gaps the limits can be too hopeful by 0.7 eV or more."}, "notes": ["The limits are from vacancies of Cu, Al, Se and S; interstitial Cu, Al, Se and S; the antisites S on Cu, S on Al, Se on Cu, Se on Al, Cu on S, Cu on Se, Al on S, Al on Se, Al on Cu and Cu on Al. Net charges are in brackets, with any spin. With its electrons paired, each is taken at its usual charges, or, if it has none, at growing charges of both signs, up to one that is too great for it, and beyond 4 only as far as its ions' full charges lead. Unpaired electrons are tried where one of those states has a level for them. A listed state needn't be the defect's stable one anywhere in the gap, and at a high charge may include carriers that the host traps beside it. The supercell has 48 atoms, and its images lie 10.3 Å apart. There, at one mean-value k-point, away from Γ, VASP relaxed 115 defect structures with PBEsol, and then, with r²SCAN, each defect's best at each charge that it held. A relaxation stops, often at its first step in the second functional, once it is predicted to gain under 4 meV more in the first or 8 meV in the second, and that gain is counted. One that runs out of steps may have up to 50 meV left. The size correction (after Kumagai and Oba) uses a static permittivity of 8.5 to 8.9 by axis.", "A limit is the Fermi level at which the first of these native defects costs nothing, and says nothing of whether a dopant dissolves or is shallow.", "The remaining notes are on the crystal's structure and ground state.", "r²SCAN puts Cu's and Ag's filled d levels too high, so such a compound's gap is typically 0.6 to 1.1 eV too narrow, and can close."], "structure": {"cell": {"a": 12.183, "b": 5.52, "c": 5.516, "beta": 116.53}, "sites": [["Cu", "4c", 0.1179, 0, 0.8519], ["Al", "4c", 0.1227, 0.4793, 0.3787], ["Se", "2a", 0, 0.7332, 0], ["Se", "4c", 0.2502, 0.7341, 0.7502], ["S", "2b", 0, 0.2471, 0.5]], "relaxed_in": "r²SCAN", "starting_structure": "a calculated one from the Open Quantum Materials Database"}, "values": {"host_band_gap_eV": 2.46, "p_type_limit_above_valence_band_eV": -0.23, "n_type_limit_below_conduction_band_eV": 1.21, "growth_for_these_limits": "the best for each doping"}, "ground_state": {"method": "r²SCAN", "program": "our DFT code", "energy_above_hull_meV_per_atom": 4, "magnetic_order": "none"}, "notes_on_the_results": {"notes": ["Aligned by the mean electrostatic potential, HSE06's valence-band top lies 0.73 eV below r²SCAN's, and its conduction-band bottom 0.06 eV above r²SCAN's, whose gap is 1.68 eV with the supercell's settings. HSE06 can make a gap this wide too narrow, and both limits too hopeful. In our tests the limits were up to 0.7 eV too hopeful in main-group oxides and nitrides, and the gaps fell shortest in salts, while those of titanates and a tantalate were about right. The chemical potentials are bounded by the crystal's competing phases, calculated in our DFT code with r²SCAN at 0 K. Any lower form of its own formula is ignored. These energies put the crystal 4 meV per atom above its competing phases of other formulas, which is within the functional's error, so it is taken as level with them, which narrows the chemical potentials' range or fixes them.", "p-type limit: −0.23 eV, counted from the valence-band top into the gap, and so inside the band. Only with the Fermi level there would Al on Cu (2+) cost nothing. In a gap this wide, the error in that edge leaves it open whether p-type doping is hindered. This is with chemical potentials, counted from the elements at 0 K, of −0.43 eV for Cu, −2.59 eV for Al, 0.00 eV for Se and −0.44 eV for S, in equilibrium with elemental Se, solid CuAlS₂ from the Materials Project, solid CuAlSe₂ from the Materials Project and solid Cu₂AlSe₃ from OQMD. The limit depends on how stable solid Cu₂AlSe₃ really is, for which only a predicted structure was used.", "In that growth, with the Fermi level at the valence-band top, the formation energies, in the order in which the donors would pin it, are 0.46 eV for Al on Cu (2+), 0.94 eV for interstitial Cu (+), 3.27 eV for interstitial Al (3+), 2.27 eV for the Se vacancy (2+), 1.18 eV for Se on Al (+), 2.39 eV for the S vacancy (2+), 1.63 eV for Se on Cu (+), 3.62 eV for interstitial Al (2+, spin 1/2), 2.12 eV for S on Al (+), 6.75 eV for Al on S (3+), 2.26 eV for S on Cu (+), 7.01 eV for Al on Se (3+), 2.38 eV for Al on Cu (+, spin 1/2), 6.05 eV for Al on S (2+, spin 1/2), 6.12 eV for Al on Se (2+, spin 1/2), 3.13 eV for Cu on S (+), 3.27 eV for Cu on Se (+), 3.71 eV for the Se vacancy (+, spin 1/2), 3.80 eV for the S vacancy (+, spin 1/2), 5.72 eV for Al on Se (+) and 5.78 eV for Al on S (+). Where a defect costs more at a greater charge, by these energies it never takes that charge with the Fermi level in the gap. Al on Cu (2+) has 1 S at 2.30 Å and 3 Se at 2.40 Å, where Cu had 1 S at 2.28 Å and 3 Se at 2.43 Å.", "n-type limit: 1.21 eV, counted from the conduction-band bottom into the gap. With the Fermi level there, the Cu vacancy (−) and Cu on Al (−, spin 1/2) cost nothing. This is with chemical potentials, counted from the elements at 0 K, of 0.00 eV for Cu, −2.15 eV for Al, −0.43 eV for Se and −0.86 eV for S, in equilibrium with elemental Cu, solid CuAlS₂ from the Materials Project and solid CuAlSe₂ from the Materials Project.", "In that growth, with the Fermi level at the conduction-band bottom, the formation energies, in the order in which the acceptors would pin it, are −1.21 eV for the Cu vacancy (−), −1.21 eV for Cu on Al (−, spin 1/2), −2.13 eV for Cu on Al (2−), −1.72 eV for the Al vacancy (3−), −1.07 eV for the Al vacancy (2−, spin 1/2), 1.41 eV for interstitial S (2−), 2.76 eV for the S vacancy (3−, spin 1/2), 2.76 eV for the Se vacancy (3−, spin 1/2), 1.84 eV for the Se vacancy (2−), 1.95 eV for the S vacancy (2−), 1.97 eV for interstitial Se (2−), 3.73 eV for Cu on Se (3−), 4.98 eV for Cu on S (4−, spin 1/2), 4.99 eV for Cu on Se (4−, spin 1/2), 3.83 eV for Cu on S (3−, spin 1), 3.02 eV for Cu on Se (2−, spin 1/2), 3.13 eV for Cu on S (2−, spin 1/2), 1.72 eV for interstitial S (−, spin 1/2), 7.42 eV for Al on Se (4−, spin 1/2), 5.76 eV for Al on Se (3−), 2.03 eV for the S vacancy (−, spin 1/2), 6.44 eV for Al on S (3−), 2.27 eV for the Se vacancy (−, spin 1/2), 2.29 eV for interstitial Se (−, spin 1/2), 2.48 eV for Cu on Se (−), 2.68 eV for Cu on S (−), 5.43 eV for Al on Se (2−, spin 1/2), 5.62 eV for Al on S (2−, spin 1/2), 5.37 eV for Al on Se (−) and 5.46 eV for Al on S (−). Where a defect costs more at a greater charge, by these energies it never takes that charge with the Fermi level in the gap. Around the Cu vacancy (−), its nearest S (at first 2.28 Å away) moves by under 0.05 Å on average, and its 3 nearest Se (at first 2.43 Å away) move about 0.1 Å inwards.", "S on Cu (3+), S on Cu (2+), S on Al (3+), S on Al (2+), Se on Cu (3+), Se on Cu (2+), Se on Al (3+), Se on Al (2+), Cu on S (3+), Cu on S (2+), Cu on Se (3+), Cu on Se (2+), Al on S (5+), Al on S (4+), Al on Se (5+) and Al on Se (4+) are left out, since each doesn't hold that charge here, and takes electrons from the valence band or from distant atoms. Whether a defect holds a charge was tested only in PBEsol or r²SCAN, so a state that is left out might be held with the Fermi level between r²SCAN's band edge and HSE06's. The p-type limit lies beyond r²SCAN's own band edge, so such a state could pin the Fermi level sooner. A hole or an electron in a wide orbital that is made of a band's own states is taken to move with that band's edge from r²SCAN to HSE06. The formation energies above include that change, which is 1.45 eV for Al on S (3+), 0.73 eV for Al on S (2+, spin 1/2), 1.45 eV for Al on Se (3+), 0.73 eV for Al on Se (2+, spin 1/2) and 0.06 eV for Al on Se (4−, spin 1/2)."]}, "run_times": {"this_property": ["Our DFT code, r²SCAN single point (8 atoms, 60 k-points): 9 s on 4 vCPUs (Intel Xeon).", "Our DFT code, HSE06 single point with band energies (8 atoms, 60 k-points, bands at 2 k-points): 64 s on 16 vCPUs (AMD EPYC).", "Our DFT code, r²SCAN single point with band energies (8 atoms, 135 k-points, bands at 4 k-points): 18 s on 4 vCPUs (Intel Xeon 6975P-C).", "Our DFT code, r²SCAN DFPT Γ-point phonons, permittivity and Born charges with their ground state (8 atoms, 96 k-points, further k-points of its own for the field's response): 1.9 min on 4 vCPUs (AMD EPYC 9R45).", "pydefect, finite-size charge corrections, 168 runs: 1 to 3 s each on 4 vCPUs, summing to 5.8 min.", "Its runs, timed or not, include those on the perfect crystal, and any on an element, but not those behind its hull of competing phases."]}}